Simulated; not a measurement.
{"formula": "Ca3Fe2O6", "space_group": "I4/mmm", "property": "refractive index and optical absorption", "method": {"name": "r²SCAN+U by independent particles, moved to HSE06's gap, without excitons, local fields, phonons or spin–orbit coupling", "program": "dft", "known_error": "We have no test on magnets, and in our tests on 54 other crystals with direct gaps over 1.2 eV, it missed the refractive index measured below the gap by 3% on average."}, "notes": ["In a magnet one shift for all transitions is crude, and those within an ion's own shell, which colour many such crystals, are missing.", "The onsets share the error of HSE06's gap. In our tests on 44 magnetic insulators of 3d metals, HSE06 missed the measured gap, mostly an edge of absorption, by 0.7 eV on average, and was usually too wide.", "The remaining notes are on the crystal's structure and ground state.", "In our tests on oxides, the gap in r²SCAN with a U missed measured ones by 0.5 eV on average, and was about as often too wide as too narrow.", "r²SCAN+U can choose the wrong magnetic order, or give one to a crystal that really has none."], "caution": "Some of these results are doubtful; see the notes after them.", "values": {"refractive_index_at_long_wavelengths": 2.04, "electronic_permittivity": 4.16, "refractive_index_at_589_nm": 2.12, "refractive_index_at_589_nm_by_polarisation": {"across c": 2.15, "along c": 2.04}, "birefringence_at_long_wavelengths": 0.081, "birefringence_at_589_nm": 0.109, "abbe_number": 18, "onset_of_direct_absorption_at_1_per_μm_eV": 3.8, "onset_above_band_gap_eV": 0.36, "onset_of_direct_absorption_at_10_per_μm_eV": 3.96, "direct_absorption_at_589_nm_per_μm": 0, "efficiency_of_an_ideal_solar_cell_0.5_μm_thick_by_direct_absorption_percent": 0.3}, "measured": ["Measured on Ca3Fe2O6 (monoclinic): size of the birefringence 0.017 (at 589 nm, approximate)."], "structure": {"cell": {"a": 3.819, "c": 18.809}, "sites": [["Ca", "2a", 0, 0, 0], ["Ca", "4e", 0, 0, 0.1806], ["Fe", "4e", 0, 0, 0.399], ["O", "4e", 0, 0, 0.2992], ["O", "8g", 0, 0.5, 0.0817]], "relaxed_in": "r²SCAN+U (U = 2.5 eV on Fe)", "starting_structure": "a calculated one from the Open Quantum Materials Database"}, "ground_state": {"method": "r²SCAN+U", "program": "dft", "energy_above_hull_meV_per_atom": 43, "magnetic_order": "antiferromagnetic"}, "notes_on_the_results": {"notes": ["Every transition is moved up by 0.97 eV, which makes the least direct gap 3.71 eV, as in HSE06. The band gap in HSE06 is 3.44 eV, and without phonons nothing is absorbed between the two.", "The transition across r²SCAN+U's least direct gap is forbidden or nearly so: its Kane energy 2|p|²/m is under 0.01 eV. The first transition at that point whose mean Kane energy is 1 eV or more lies 0.62 eV higher.", "Some polarisation reaches 1 per μm at 3.77 eV, and at 3.90 eV all of them do, a spread of 0.13 eV. By axis, it is first reached at 3.78 eV across c and 3.90 eV along c.", "Up to 11 eV, the mean ε₂, smoothed by 0.1 eV, has peaks of 2.9 at 4.1 eV, 5.6 at 5.5 eV and 4.5 at 8.9 eV.", "The order of its spins splits polarisations that the given structure makes alike, so the spread of the onsets is unsure, and the birefringence may owe something to that order."]}, "run_times": {"this_property": ["HSE06 single point with band energies (22 atoms, 36 k-points, bands at 6 k-points, spin-polarised): 76 s on 16 vCPUs (AMD EPYC).", "r²SCAN+U single point with independent-particle optics, 2 runs (22 atoms, 189 k-points, spin-polarised): 28 s (1 k-point for the optics, 84 empty bands) and 11 min (112 empty bands, k·p interpolation between the k-points) on 16 vCPUs (AMD EPYC).", "Together these used 3.5 vCPU-hours."]}}